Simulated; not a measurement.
{"formula": "Rb2Cu2TiS4", "space_group": "P4_2/mcm", "property": "an insulator's band gap by Slater's half-occupation idea, a semilocal stand-in for GW", "method": {"name": "the DFT-1/2 method, starting from the crystal as relaxed in r²SCAN", "program": "VASP 6.6.1; Quantum ESPRESSO 7.5 for the free atoms' tabulated potentials", "run_in": "PBEsol-1/2", "in_general": "Ferreira, Marques and Teles's method (2008) adds to PBEsol the change in an atom's potential on losing half an electron, cut off to give the widest gap. It is self-consistent, without spin–orbit coupling. Against Tran and Blaha's measured gaps (2017), ours average 0.3 eV too wide for 32 semiconductors (at worst 1.0), and too narrow for five wide-gap oxides (0.5), seven wide-gap halides (1.0), and copper(I) oxide and halides (0.9). Quantum ESPRESSO's atomic code gives that change in the potential, and VASP the levels. Our own scripts trim the change, add it to the PAW data, choose the shells and radii, and find the band edges.", "caveats": ["The compounds of copper(I) that we compared with measurement have much Cu d at the top too. On average the gaps of three halides and an oxide came out 0.9 eV too narrow, and those of six chalcopyrites with S, Se or Te 0.3 eV.", "Its base functional and its rule for d shells were kept here partly because the alternatives overshot measured gaps further, and this crystal may have been among those compared."]}, "notes": ["In plain PBEsol, the valence top's projection on the atoms' orbitals is 56% Cu d and 41% S p. Half an electron was taken from each of Cu 3d and S 3p."], "values": {"band_gap_in_PBEsol-1/2_in_eV": 2.57, "excess_of_the_least_direct_gap_over_the_band_gap_in_PBEsol-1/2_in_eV": 0.04}, "structure": {"cell": {"a": 5.591, "c": 13.294}, "sites": [["Rb", "4i", 0.2611, 0.2611, 0], ["Cu", "4e", 0, 0.5, 0.25], ["Ti", "2b", 0, 0, 0.25], ["S", "8o", 0.2387, 0.2387, 0.3454]], "relaxed_in": "r²SCAN", "starting_structure": "a measured one from the Crystallography Open Database"}, "notes_on_the_results": {"notes": ["Band gap in PBEsol-1/2, by VASP, on the structure that r²SCAN gave: 2.57 eV, indirect, from M to X. The least direct gap is 2.61 eV, at X.", "The radii were scanned on a coarser k-mesh, where plain PBEsol gives a gap of 1.61 eV. Each shell was scanned with the other kept shells corrected. With Cu 3d's potential cut off at 1.64, 1.92 and 2.25 Å, the gap is 2.51, 2.57 and 2.52 eV, against 1.86 without it, so 1.93 Å was taken, at the peak of a curve through those. With S 3p's potential cut off at 1.55, 1.82 and 2.13 Å, the gap is 2.51, 2.57 and 2.51 eV, against 1.95 without it, so 1.82 Å was taken.", "With the correction, the projection is 56% Cu d and 41% S p at the valence top, and 72% Ti d and 12% S p at the conduction bottom. The compounds of copper(I) that we compared with measurement have much Cu d at the top too. On average the gaps of three halides and an oxide came out 0.9 eV too narrow, and those of six chalcopyrites with S, Se or Te 0.3 eV.", "Band gap in r²SCAN itself, by our DFT code in the ground state: 1.85 eV, indirect, from M to Γ."]}, "run_times": {"this_calculation": ["VASP, PBEsol-1/2 ground state and band-edge search, with the coarser runs that choose the correction (18 atoms, 32 k-points): 21 min on 16 vCPUs (AMD EPYC)."]}}